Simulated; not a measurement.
{"formula": "MnPd3Pt", "space_group": "Cmcm", "property": "magnetic ground state among collinear orders", "method": {"name": "r²SCAN", "program": "dft", "known_error": "On metals of V to Ni other than oxides and halides in our tests, it told rightly whether a magnet has a net moment or is an antiferromagnet in 82 of 96, made strong magnets' net moments 14% too large on average, and gave moments to 13 of 22 that have no magnetic order. Its competing phases and elements may have used any of our builds. Put on one zero, their energies agreed within 0.13 meV per atom in nine of ten, but about one magnetic run in fifty ended in another state."}, "notes": ["The moments are spins alone, and a site's is that within a sphere whose radius is about 0.4 of its atom's shortest bond.", "A label such as Pd2 counts that element's sites, in the structure's order.", "The values with spin–orbit coupling rest on a further run, with no atom moved and the spins started along c. All the others leave it out.", "Plain r²SCAN's moments in the antiferromagnetic metals that we tested were about right where the measured ones are large, but 1 to 2 μB too high where those are about 2 μB or less. Plain r²SCAN also gives moments, small or large, to many metals that have no magnetic order."], "caution": "Some of these results are doubtful; see the notes after them.", "values": {"magnetic_order": "antiferromagnetic", "kind_of_order_is_decided_in_this_method": true, "net_moment_μB_per_formula_unit": 0.0, "site_moments_μB": {"Mn": [4.03, -4.03], "Pd2": [0.04, -0.04], "Pt": [0.07, -0.07]}, "with_spin_orbit": {"sizes_of_spin_moments_μB": {"Mn": 4.03}}, "without_it_on_the_same_k_points": {"sizes_of_spin_moments_μB": {"Mn": 4.03}}, "list_of_orders": [{"order": "the ground state's order (spins opposed in all of the Mn–Mn pairs at 3.71 Å, none at 4.20 Å and all at 5.87 Å)", "energy_meV_per_magnetic_atom": -39}, {"order": "spins opposed in half of the Mn–Mn pairs at 3.71 Å, all at 4.20 Å and all at 5.87 Å", "energy_meV_per_magnetic_atom": -28}, {"order": "spins opposed in half of the Mn–Mn pairs at 3.71 Å, all at 4.20 Å and half at 5.87 Å", "energy_meV_per_magnetic_atom": -24}, {"order": "spins opposed in half of the Mn–Mn pairs at 3.71 Å, none at 4.20 Å and half at 5.87 Å", "energy_meV_per_magnetic_atom": -21}, {"order": "parallel spins", "energy_meV_per_magnetic_atom": 0}]}, "structure": {"cell": {"a": 4.199, "b": 13.287, "c": 5.395}, "sites": [["Mn", "4c", 0, 0.196, 0.25], ["Pd", "4c", 0, 0.8007, 0.25], ["Pd", "8f", 0, 0.3944, 0.5014], ["Pt", "4c", 0, 0.0039, 0.25]], "relaxed_in": "r²SCAN", "starting_structure": "a calculated one from the Alexandria database"}, "ground_state": {"method": "r²SCAN", "program": "dft", "energy_above_hull_meV_per_atom": 91}, "notes_on_the_results": {"notes": ["By their coarse meshes of k-points, the list's energies can be several meV off.", "Spins are opposed in all of the Mn–Mn pairs at 3.71 Å and in none at 4.20 Å. The spins form alternating (001) layers, 2.7 Å apart.", "This is the lowest state found from nine collinear starts. The list's distances and energies, per Mn, are from rougher runs with fewer k-points, on the structure relaxed from parallel spins. With the two compared states relaxed and with the full k-points, this state lies 38 meV per Mn below parallel spins. The list leaves out further states, from −21 up."]}}